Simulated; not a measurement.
{"material": "amorphous Ti₆₃Al₂₀La₁₇ oxide", "family": "optical oxide films and glasses", "design": {"base": "Ti", "second": "La", "second_percent": 17, "third": "Al", "third_percent": 20, "fourth": null, "fourth_percent": 0}, "nominal_atomic_percent": {"Al": 7.1, "La": 6.04, "O": 64.48, "Ti": 22.38}, "method": "One cell of this glass, which learned potentials quenched from the melt and DFT then relaxed. One cell's values scatter about the glass's. Springs kept the hot anions from pairing. So fast a quench leaves more disorder than a real glass has, and the composition may really crystallise or unmix. VASP then calculated the cells in r²SCAN+rVV10 at one k-point, without spin. A learned potential proposes how the ions follow a strain or a field, and directions in which it slides are pinned. That can leave one cell's modulus a fifth too high. The moduli are Voigt's averages, an upper bound. Neighbours are counted within 1.32 times the cation's usual distance to its three nearest anions, and their means are over the cations. The mean bond length averages each kind of bond's median. The formation energy is from the elements' crystals and molecules, with no correction. The electrons' responses are plain r²SCAN's. The spectrum is of independent electrons on a finer mesh, with the empty bands raised by HSE06's shift. Tauc's line is fitted where α is 30,000 to 200,000 per cm, and no gap is given where it ends well below the cells' lowest transitions. The index is at 633 nm, from ε∞ in a finite field, with that spectrum's dispersion.", "check_against_measurements": {"summary": "Against measurements on dense films and bulk glasses of oxides and oxynitrides, this method's mean error, and its root-mean-square error in a change, were: density 1% low and 5% (45 cases); Young's modulus 18% low and 21% (29 cases); index 1% high and 3% (34 cases); dielectric constant κ 3% low and 37% (76 cases); Tauc gap 13% low and 23% (31 cases, and 1 with no value). Over amorphous materials of all sorts, they were 1% high and 2% for 50 bond lengths, and 1% high and 13% for 53 coordination numbers. No formation energy or thermal conductivity was compared.", "properties": {"density": {"bar": "met", "least_change_taken_as_resolved": "12%"}, "Young's modulus": {"bar": "missed, with an error in a change of 21% (23% among films), against a bar of 11% and 64% for predicting no change", "least_change_taken_as_resolved": "26%"}, "refractive index": {"bar": "missed, with an error in a change of 4.1% among films, against a bar of 3.5% and 19% for predicting no change", "least_change_taken_as_resolved": "7%"}, "dielectric constant κ": {"bar": "missed, with an error in a change of 37% (45% among films), against a bar of 15% and 90% for predicting no change", "least_change_taken_as_resolved": "57%"}, "Tauc gap": {"bar": "missed, with an error in a change of 23%, against a bar of 9% and 39% for predicting no change", "least_change_taken_as_resolved": "26%"}, "mean bond length": {"bar": "missed, with an error in a change of 2.7% among films, against a bar of 2% and 22% for predicting no change", "least_change_taken_as_resolved": "4%"}, "mean coordination number": {"bar": "missed, with an error in a change of 13% (15% among films), against a bar of 10% and 69% for predicting no change", "least_change_taken_as_resolved": "17%"}}}, "atoms_in_the_cell": {"Al": 8, "La": 6, "O": 65, "Ti": 22}, "density_g_per_cm3": 4.211, "mean_coordination": 5.667, "mean_bond_length_angstrom": 2.043, "formation_energy_ev_per_atom": -3.382, "static_dielectric_constant": 25.387, "refractive_index": 2.151, "tauc_gap_ev": 4.299, "electronic_dielectric_constant": 4.416, "hse06_gap_between_levels_at_gamma_ev": 4.34, "failures": ["It gave no elastic constants. They came out unstable, which this method's noise can cause."], "structure_from_the_learned_potential": {"cubic_cell_side_angstrom": 10.743, "positions_angstrom": {"Al": [[10.478, 7.293, 2.896], [5.686, 1.544, 2.842], [2.251, 5.452, 9.857], [0.736, 9.533, 2.052], [3.983, 1.064, 0.659], [4.525, 4.018, 0.921], [2.831, 4.601, 7.009], [0.268, 7.774, 10.312]], "La": [[2.286, 8.145, 7.331], [5.764, 6.465, 8.011], [5.352, 10.61, 8.606], [6.856, 6.669, 1.952], [10.417, 10.701, 5.04], [0.537, 4.238, 4.371]], "O": [[7.237, 10.288, 10.26], [7.255, 2.454, 2.957], [8.029, 6.387, 10.125], [8.663, 1.765, 5.958], [6.77, 3.415, 5.898], [2.412, 8.904, 2.128], [4.158, 8.37, 8.854], [3.757, 0.724, 2.533], [7.245, 1.571, 8.381], [1.11, 4.952, 6.614], [4.525, 4.793, 6.494], [2.719, 0.682, 4.905], [3.729, 4.969, 2.179], [6.051, 10.647, 2.024], [0.762, 1.72, 6.203], [10.434, 2.898, 0.909], [3.228, 6.664, 4.178], [9.381, 3.915, 7.996], [0.566, 10.576, 0.44], [8.299, 4.674, 1.458], [1.679, 0.978, 8.667], [4.138, 9.209, 4.311], [1.659, 2.801, 2.826], [5.931, 0.544, 4.432], [4.63, 7.732, 2.119], [6.621, 8.297, 4.155], [8.655, 9.301, 6.004], [9.721, 0.687, 9.095], [9.704, 2.664, 3.436], [4.562, 7.484, 6.317], [2.891, 6.738, 0.294], [10.218, 6.845, 7.449], [0.125, 9.52, 7.388], [0.203, 8.776, 3.68], [7.949, 2.833, 10.575], [2.32, 1.749, 0.514], [7.417, 8.465, 8.318], [0.554, 6.159, 9.753], [1.03, 6.047, 2.839], [6.162, 5.846, 4.178], [8.757, 0.91, 1.135], [5.907, 9.858, 6.441], [1.189, 3.961, 9.2], [0.012, 8.013, 1.276], [8.061, 8.563, 1.306], [9.618, 8.609, 9.545], [2.77, 3.298, 5.276], [0.59, 0.392, 2.852], [3.257, 10.331, 7.045], [5.065, 2.384, 1.274], [8.952, 6.701, 3.537], [2.95, 2.988, 7.741], [5.889, 4.975, 0.351], [1.511, 8.775, 9.516], [5.896, 7.731, 10.525], [6.869, 4.303, 8.529], [4.644, 1.641, 6.492], [8.358, 10.45, 3.623], [7.64, 6.645, 6.522], [4.138, 9.985, 0.38], [3.356, 4.114, 10.37], [2.957, 5.915, 8.265], [4.193, 1.54, 9.662], [4.764, 2.8, 3.844], [8.909, 4.477, 5.051]], "Ti": [[2.537, 2.573, 9.502], [9.313, 8.383, 7.544], [7.187, 9.769, 4.97], [4.031, 9.531, 2.477], [0.024, 5.052, 8.146], [0.765, 1.608, 1.489], [2.856, 6.482, 2.373], [7.47, 4.628, 10.3], [7.862, 6.033, 4.921], [4.858, 7.334, 4.615], [7.789, 10.281, 1.867], [4.52, 10.648, 5.525], [7.761, 8.31, 10.077], [4.952, 3.242, 5.66], [4.105, 8.171, 10.631], [2.377, 1.444, 6.747], [8.23, 2.779, 4.567], [8.736, 2.935, 1.663], [8.258, 1.051, 9.966], [0.54, 10.437, 9.282], [2.984, 2.11, 3.799], [7.829, 3.012, 7.465]]}}, "structure_relaxed_by_dft": {"cubic_cell_side_angstrom": 10.741, "positions_angstrom": {"Al": [[10.481, 7.265, 2.892], [5.68, 1.56, 2.834], [2.244, 5.452, 9.87], [0.735, 9.514, 2.052], [3.962, 1.065, 0.662], [4.526, 4.027, 0.914], [2.843, 4.603, 7.009], [0.259, 7.774, 10.31]], "La": [[2.285, 8.13, 7.368], [5.784, 6.475, 8.006], [5.347, 10.627, 8.597], [6.861, 6.655, 1.947], [10.423, 10.698, 5.043], [0.532, 4.215, 4.39]], "O": [[7.234, 10.285, 10.248], [7.246, 2.468, 2.94], [8.02, 6.4, 10.122], [8.639, 1.704, 5.969], [6.767, 3.381, 5.884], [2.409, 8.866, 2.119], [4.174, 8.382, 8.848], [3.75, 0.719, 2.531], [7.241, 1.58, 8.39], [1.129, 4.956, 6.611], [4.534, 4.789, 6.499], [2.717, 0.689, 4.912], [3.75, 4.974, 2.18], [6.061, 10.678, 2.015], [0.758, 1.77, 6.169], [10.435, 2.91, 0.914], [3.258, 6.674, 4.169], [9.392, 3.903, 7.979], [0.549, 10.554, 0.449], [8.303, 4.685, 1.455], [1.664, 0.976, 8.662], [4.116, 9.227, 4.302], [1.636, 2.797, 2.837], [5.914, 0.565, 4.433], [4.643, 7.74, 2.129], [6.604, 8.367, 4.121], [8.668, 9.285, 5.99], [9.724, 0.71, 9.116], [9.699, 2.622, 3.438], [4.56, 7.498, 6.32], [2.909, 6.735, 0.291], [10.25, 6.858, 7.451], [0.136, 9.535, 7.393], [0.186, 8.758, 3.673], [7.906, 2.824, 10.604], [2.293, 1.737, 0.517], [7.426, 8.469, 8.307], [0.561, 6.162, 9.759], [1.044, 6.031, 2.855], [6.189, 5.882, 4.192], [8.785, 0.902, 1.138], [5.916, 9.875, 6.434], [1.174, 3.962, 9.199], [0.011, 7.992, 1.275], [8.068, 8.565, 1.31], [9.618, 8.613, 9.536], [2.779, 3.294, 5.275], [0.628, 0.373, 2.867], [3.259, 10.331, 7.045], [5.043, 2.389, 1.271], [8.965, 6.66, 3.555], [2.931, 2.995, 7.747], [5.881, 4.988, 0.323], [1.515, 8.774, 9.532], [5.902, 7.75, 10.527], [6.884, 4.301, 8.52], [4.616, 1.647, 6.494], [8.36, 10.511, 3.631], [7.679, 6.635, 6.532], [4.131, 9.992, 0.38], [3.328, 4.104, 10.386], [2.96, 5.907, 8.276], [4.168, 1.552, 9.661], [4.754, 2.807, 3.829], [8.907, 4.414, 5.077]], "Ti": [[2.522, 2.57, 9.508], [9.298, 8.376, 7.531], [7.189, 9.803, 4.971], [4.025, 9.521, 2.465], [0.031, 5.054, 8.146], [0.733, 1.57, 1.481], [2.865, 6.484, 2.376], [7.465, 4.625, 10.278], [7.891, 5.981, 4.94], [4.875, 7.364, 4.614], [7.794, 10.285, 1.878], [4.505, 10.65, 5.527], [7.757, 8.311, 10.081], [4.942, 3.237, 5.644], [4.104, 8.176, 10.62], [2.366, 1.461, 6.745], [8.228, 2.714, 4.553], [8.734, 2.946, 1.651], [8.244, 1.047, 9.977], [0.524, 10.427, 9.256], [2.974, 2.108, 3.784], [7.846, 2.992, 7.439]]}}, "run_times": ["melt and quench on the learned potential PET-MAD-S 1.6 (with VASP's single points, to correct its pressure), 6 runs (96 to 104 atoms): 6,182 to 9,542 s each on 4 vCPUs (AMD EPYC).", "r²SCAN+rVV10 relaxation in VASP, 6 runs (96 to 104 atoms): 351 to 3,148 s each on 16 vCPUs (AMD EPYC, Intel Xeon).", "r²SCAN response to a field in VASP, 4 runs (96 to 104 atoms): 1,305 to 3,093 s each on 16 vCPUs (AMD EPYC, Intel Xeon).", "r²SCAN+rVV10 force constants in VASP, 4 runs (96 to 104 atoms): 618 to 1,319 s each on 16 vCPUs (AMD EPYC, Intel Xeon).", "r²SCAN+rVV10 elastic constants in VASP, 5 runs (96 to 104 atoms): 961 to 2,572 s each on 16 vCPUs (AMD EPYC, Intel Xeon).", "HSE06 levels in VASP, 4 runs (96 to 104 atoms): 373 to 518 s each on 16 vCPUs (AMD EPYC, Intel Xeon).", "r²SCAN optical spectrum in VASP, 4 runs (96 to 104 atoms): 885 to 1,397 s each on 16 vCPUs (AMD EPYC, Intel Xeon).", "r²SCAN+rVV10 elastic constants in VASP, with no result: 2,228 s on 16 vCPUs (AMD EPYC)."]}